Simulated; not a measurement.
{"formula": "FrVOF3", "space_group": "Pbam", "property": "Bader charges", "method": {"name": "r²SCAN+U (U = 1 eV on V), with Bader's analysis of the density", "program": "our DFT code", "known_error": "In our tests on over 100 crystals, our DFT code's and VASP's mean charges of an element differed by 0.01 e in the median, and by about 0.3 e at most, in perchlorates, where our DFT code's match a calculation with all the electrons."}, "notes": ["A Bader charge is not an oxidation state: in a salt it's usually smaller, and in an alloy it also counts how the atoms share the space.", "Our own script averages the atoms' charges, and gives any maximum of the density on a bond between two like atoms of a non-metal or metalloid to those atoms.", "The values leave out spin–orbit coupling.", "The remaining notes are on the crystal's structure and ground state.", "Nearly all the compounds of Fr from which the hull is built are copies of like elements' compounds, so a missing competing phase is likelier than usual.", "In our tests on five chlorides and bromides, the gap in r²SCAN with a U was up to 1.5 eV too narrow. We have tested no fluoride, whose gap may be several eV too narrow.", "r²SCAN+U can choose the wrong magnetic order, or give one to a crystal that really has none.", "A U can give moments to a compound with one d electron that really has none, as it does the metal SrVO₃, and VO₂, whose ions really pair."], "structure": {"cell": {"a": 9.263, "b": 11.789, "c": 3.929}, "sites": [["Fr", "4g", 0.0085, 0.1959, 0], ["V", "4h", 0.1745, 0.5324, 0.5], ["O", "4h", 0.1697, 0.9734, 0.5], ["F", "4g", 0.1495, 0.5451, 0], ["F", "4h", 0.0456, 0.4021, 0.5], ["F", "4h", 0.219, 0.6881, 0.5]], "relaxed_in": "r²SCAN+U (U = 1 eV on V)", "starting_structure": "a guess, made by putting other elements into another crystal's structure, with its cell estimated from like compounds, by learned potentials and a fit to DFT's volumes"}, "values": {"mean_charges_e": {"Fr": 0.95, "V": 2.24, "O": -0.89, "F": -0.76}, "mean_basin_volumes_Å3": {"Fr": 37.9, "V": 7.2, "O": 18.2, "F": 14.4}}, "ground_state": {"method": "r²SCAN+U", "program": "our DFT code", "energy_above_hull_meV_per_atom": 0, "magnetic_order": "antiferromagnetic"}, "run_times": {"this_property": ["Our DFT code, r²SCAN+U single point with Bader charges (48 atoms, 54 k-points, spin-polarised): 2.0 min on 16 vCPUs (Intel Xeon)."]}}